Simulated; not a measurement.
{"film": "amorphous InGaZnO₄", "defect": "an oxygen vacancy", "method": "Plane-wave PAW DFT in VASP 6.6.1, with the potentials In_d, Ga_d_GW, Zn, O and H, at 450 eV, in a periodic amorphous cell of about 72 metal atoms, made self-consistent at the one k-point (¼, ¼, ¼). Each run begins with a rough one in PBEsol, which in a charged cell gives a BRMIX warning, as it starts from neutral atoms. Every run is a single point at a structure that r²SCAN relaxed in our DFT code, in a cell that a learned potential had quenched. A defect's structure is a minimum from a search about one site. It needn't be the lowest there, nor its charge the stable one. The cell has one defect for about 100 O, and a uniform background cancels any charge. Its O are matched to the perfect film's by the least movement, which also names any vacant site, and a distance from the defect is from the nearest of that site and its H. The O K edge is the absorption of X-rays by one O's 1s electron, in the dipole approximation, as the mean of three polarisations. The cell is made self-consistent, without spin, with a whole 1s electron or half of one taken from that O and from the cell, in the meta-GGA r²SCAN or LAK. With that density held, the empty levels are found at four special k-points. A line's energy is its level, plus the cost in total energy of the whole hole in the same functional, plus one constant for each method, which puts crystalline ZnO's highest peak at 537.6 eV, the median of seven published spectra, which span 1.1 eV. Lines are Gaussians, 1 eV wide at half height, and there are no vibrations or excitations of a second electron. Everything is for 528 to 548 eV. The edge is where the cross-section first reaches 0.25 Mb, the mean energy is weighted by it, and a peak is a maximum that stands out by 3% of the highest. An initial-state shift is the depth of r²SCAN's 1s level with no hole, less the mean in the perfect cell. For that, the levels of the half of the atoms that lie furthest from the defect are aligned with the perfect cell's. The O is the hydroxyl's, or at a vacancy the one within 4 Å whose level the vacancy changes most, up or down. It's compared with the O at the same site of the perfect film. A film's spectrum would be the mean over all its O. The initial-state shifts aren't corrected for the charged defect's periodic images or background. In, Ga and Zn count as bonded to O within 2.65, 2.35 and 2.5 Å, and to H within 2.45, 2.2 and 2.25, and H to O within 1.3.", "film's_making": "The film is modelled by 8 cubic, periodic and stoichiometric cells of 168 atoms, with no surface and no hydrogen of their own. A learned potential cooled each from a melt, at 10 K/ps from 1,900 to 700 K, at no pressure. r²SCAN relaxed the cells to zero pressure, though a cube keeps a shear stress of about 1 GPa, and aged them: it put a vacancy (neutral, and +2) or a proton at each O, or a hydride beside each metal atom, relaxed, undid that and relaxed again, and kept any form that was over 0.04 eV lower with no O–O or metal–metal bond. A wider search can still find lower ones. A sputtered or ALD film isn't made so, and its structure may differ.", "known_errors": "At three sites in r²SCAN with a whole hole, a 3×3×3 mesh in place of the four k-points changed the cross-section by 1% on average, and moved the edge and peaks by at most 0.1 eV, though a faint peak can come or go. No larger cell was tried, and no second code has repeated a spectrum.", "lab_check": "Six measured peaks of crystalline β-Ga₂O₃, In₂O₃ and Mg(OH)₂ were compared with our nearest ones. On the scale that we had fixed beforehand, from the highest peaks of ZnO and MgO, r²SCAN's with a whole hole were 1.0 eV off on average, or 30% of the peaks' spacing, which misses our bar of 15%. That matched different peaks of MgO, so after seeing the spectra we set the scale here on ZnO alone. On it the miss is 0.5 eV (15%) with a whole hole in either functional, which is no fresh test. Half a hole does as well on the oxides, but gives no separate first peak in the hydroxide. The heights weren't checked, and we found no measured spectrum of a film like these or of a defect.", "series": "O K edges: oxygen vacancies in amorphous InGaZnO₄", "cell": {"name": "cell 2, site 89", "atoms_with_no_defect": "In24 Ga24 Zn24 O96", "side_Å": 12.93, "film's_density_g/cm³": 5.84}, "charge": "+2", "metals_about_the_vacant_site_in_the_perfect_film": "Ga2Zn", "atoms_within_4_Å_of_the_defect_or_described_below,_by_their_numbers_in_this_cell,_xyz_in_Å": "the vacant site: 0.00 0.00 0.00; Zn 62: 1.54 -0.52 -0.04; O 146: 0.94 1.43 0.64; O 84: 0.32 -2.00 -0.65; Ga 26: 0.08 2.07 -0.89; Ga 40: -1.66 -1.43 -0.61; O 127: -1.49 2.01 0.09; Ga 37: -0.61 1.78 1.75; O 86: -1.42 -0.51 -2.16; O 101: 0.78 1.13 -2.27; O 109: -0.90 0.19 2.58; O 117: 1.47 -1.71 1.69; O 122: -1.69 -2.44 0.87; Ga 35: 0.10 -2.94 1.14; O 145: 3.19 0.17 -0.54; Ga 31: 0.11 -0.31 -3.27; In 23: 0.92 -0.51 3.33; O 102: -3.49 -0.79 -0.53; Zn 64: 2.51 2.37 1.55; O 78: 1.96 1.30 3.15; Zn 52: 0.86 -3.30 -2.08", "O": "atom 127", "is": "the most changed O within 4 Å", "neighbours_(and_how_many_O_each_metal_has)": "Ga at 1.85 Å (4 O), Ga at 1.89 Å (4 O), In at 2.15 Å (6 O)", "from_the_defect_Å": 2.51, "in_the_perfect_film": "Ga at 1.89 Å (4 O), Ga at 1.90 Å (5 O), In at 2.08 Å (6 O)", "moved_from_there_Å": 0.11, "initial-state_shift_in_r²SCAN_eV": 0.51, "of_which_the_change_from_the_perfect_film_eV": 0.55, "absorption_in_the_perfect_film": {"cross-section_in_Mb_at_every_0.5_eV_from_528_eV": {"r²SCAN, whole hole": "0.00 0.00 0.00 0.00 0.00 0.00 0.01 0.04 0.13 0.34 0.73 1.13 1.27 1.07 0.79 0.59 0.52 0.57 0.58 0.53 0.53 0.55 0.63 0.77 0.88 0.82 0.68 0.57 0.53 0.50 0.46 0.42 0.42 0.41 0.38 0.37 0.34 0.33 0.34 0.35 0.36", "r²SCAN, half a hole": "0.00 0.00 0.00 0.00 0.00 0.01 0.03 0.08 0.16 0.29 0.51 0.86 1.16 1.27 1.10 0.78 0.68 0.69 0.64 0.57 0.57 0.59 0.66 0.83 0.96 0.97 0.92 0.82 0.74 0.67 0.57 0.53 0.53 0.49 0.46 0.42 0.39 0.40 0.41 0.41 0.41", "LAK, whole hole": "0.00 0.00 0.00 0.00 0.00 0.00 0.01 0.05 0.15 0.38 0.76 1.10 1.19 1.01 0.78 0.60 0.52 0.54 0.55 0.52 0.51 0.53 0.60 0.73 0.83 0.80 0.68 0.58 0.51 0.49 0.45 0.41 0.40 0.39 0.37 0.37 0.34 0.33 0.33 0.34 0.35"}, "peaks_in_eV_(and_Mb)": {"r²SCAN, whole hole": "533.9 (1.28), 536.8 (0.59), 540.0 (0.88)", "r²SCAN, half a hole": "534.4 (1.27), 540.3 (0.98)", "LAK, whole hole": "533.8 (1.20), 536.8 (0.55), 540.1 (0.84)"}, "edge_eV": {"r²SCAN, whole hole": 532.33, "r²SCAN, half a hole": 532.37, "LAK, whole hole": 532.27}, "mean_energy_eV": {"r²SCAN, whole hole": 538.86, "r²SCAN, half a hole": 539.19, "LAK, whole hole": 538.85}}, "absorption_with_the_defect": {"cross-section_in_Mb_at_every_0.5_eV_from_528_eV": {"r²SCAN, whole hole": "0.00 0.00 0.00 0.00 0.00 0.00 0.01 0.04 0.11 0.30 0.60 0.96 1.35 1.46 1.17 0.84 0.60 0.51 0.52 0.52 0.55 0.61 0.62 0.69 0.73 0.67 0.61 0.54 0.46 0.41 0.36 0.33 0.32 0.33 0.34 0.31 0.29 0.31 0.35 0.36 0.37", "r²SCAN, half a hole": "0.00 0.00 0.00 0.00 0.00 0.01 0.02 0.05 0.13 0.29 0.48 0.69 1.03 1.33 1.43 1.21 0.90 0.75 0.67 0.64 0.67 0.68 0.72 0.81 0.84 0.82 0.82 0.74 0.62 0.53 0.46 0.41 0.39 0.40 0.39 0.36 0.36 0.38 0.39 0.40 0.39", "LAK, whole hole": "0.00 0.00 0.00 0.00 0.00 0.00 0.01 0.04 0.12 0.32 0.62 0.99 1.36 1.39 1.09 0.80 0.58 0.49 0.50 0.49 0.54 0.61 0.61 0.67 0.71 0.64 0.58 0.51 0.44 0.39 0.36 0.33 0.32 0.33 0.33 0.31 0.30 0.32 0.34 0.36 0.36"}, "peaks_in_eV_(and_Mb)": {"r²SCAN, whole hole": "534.3 (1.48), 539.9 (0.73)", "r²SCAN, half a hole": "534.9 (1.44), 539.9 (0.84)", "LAK, whole hole": "534.3 (1.44), 539.9 (0.71)"}, "edge_eV": {"r²SCAN, whole hole": 532.4, "r²SCAN, half a hole": 532.4, "LAK, whole hole": 532.35}, "mean_energy_eV": {"r²SCAN, whole hole": 538.53, "r²SCAN, half a hole": 538.86, "LAK, whole hole": 538.51}}, "change_from_the_perfect_film_eV": {"edge": {"r²SCAN, whole hole": 0.07, "r²SCAN, half a hole": 0.03, "LAK, whole hole": 0.08}, "mean energy": {"r²SCAN, whole hole": -0.33, "r²SCAN, half a hole": -0.33, "LAK, whole hole": -0.35}}, "run_times": ["r²SCAN ground state, with core levels and field gradients, in VASP, 2 runs (167 to 168 atoms): 729 to 1,333 s each on 16 vCPUs (AMD EPYC).", "r²SCAN single point with a core hole, and its absorption at that density, in VASP, 2 runs (167 to 168 atoms): 2,345 to 2,704 s each on 16 vCPUs (AMD EPYC).", "r²SCAN single point with half a core hole, and its absorption at that density, in VASP, 2 runs (167 to 168 atoms): 2,052 to 2,264 s each on 16 vCPUs (AMD EPYC, Intel Xeon).", "LAK single point with a core hole, and its absorption at that density, in VASP, 2 runs (167 to 168 atoms): 2,305 to 2,758 s each on 16 vCPUs (AMD EPYC).", "LAK ground state, with core levels and field gradients, in VASP, 2 runs (167 to 168 atoms): 508 to 1,035 s each on 16 vCPUs (Intel Xeon)."]}